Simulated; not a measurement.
{"formula": "InGeTe3", "space_group": "R-3", "property": "surface energy and band edges", "of": {"face": "(0 0 0 1)", "termination": "3 Te, with Ge at 0.70 Å beneath it as cut"}, "method": {"name": "r²SCAN+rVV10 on a slab, with HSE06 for the band edges that are marked so", "program": "dft", "known_error": "In our tests on ten faces, ionisation energies were on average 0.4 eV off in HSE06 and 0.8 in r²SCAN, and up to 1.1 and 1.7 too low (MgO), and seven faces' affinities 0.3 and 0.4 eV off on average, and up to 0.9 and 1.2; the surface energy is untested."}, "notes": ["Layers, chains or molecules can stay where the learned potential left them, with forces under the limit, so the outer atoms' moves are unsure.", "The cut breaks no bond between nearest neighbours.", "The slab is bare and stoichiometric. A learned potential (PET-OMat) chose its cut and starting positions, from which r²SCAN+rVV10 relaxed it, with its middle held. A reconstruction may have been missed.", "The remaining notes are on the crystal's structure and ground state.", "Without spin–orbit coupling, a narrow gap in r²SCAN+rVV10 of a compound of Sb, Te, Hg or Tl can be too wide as well as too narrow.", "With spin–orbit coupling a gap in r²SCAN+rVV10 is usually too narrow, so it needn't be nearer the real one than the gap without."], "values": {"surface_energy_J_per_m2": 0.14, "cleavage_energy_meV_per_A2": 18.1, "ionisation_energy_eV": 5.48, "electron_affinity_eV": 4.61, "ionisation_energy_hse06_eV": 5.64, "electron_affinity_hse06_eV": 4.49, "gap_at_face_eV": 0.87, "tensile_surface_stress_averaged_over_directions_N_per_m": 0.0, "outer_atoms_move_out_from_slab_middle_A": {"Te": 0.0}}, "structure": {"cell": {"a": 7.144, "c": 21.591}, "sites": [["In", "6c", 0, 0, 0.1664], ["Ge", "6c", 0, 0, 0.4442], ["Te", "18f", 0.0012, 0.348, 0.4119]], "relaxed_in": "r²SCAN+rVV10", "starting_structure": "a calculated one from the Open Quantum Materials Database", "slab": {"atoms": 30, "thickness_A": 21.6, "surface_cell": {"a": 7.14, "b": 7.14, "gamma": 120.0}}}, "ground_state": {"method": "r²SCAN+rVV10", "program": "dft", "energy_above_hull_meV_per_atom": 0, "magnetic_order": "none"}, "notes_on_the_results": {"notes": ["The values leave out spin–orbit coupling, which takes the crystal's gap from 0.87 to 0.71 eV, and can move both band edges."]}, "run_times": {"this_property": ["The learned potential PET-OMat, first guess at the structure, which DFT may not use (10 atoms): 10 s on 4 vCPUs (AMD EPYC).", "The learned potential PET-OMat, screening and relaxations of candidate slabs, 3 runs (at most 128 atoms): from 56 s (1 face) to 5.0 min (14 faces) on 16 vCPUs (AMD EPYC), summing to 7.2 min.", "r²SCAN+rVV10 relaxation in a fixed cell, 6 runs (cell with vacuum): from 15 s (30 atoms, 16 k-points, 2 steps) to 99 s (60 atoms, 8 k-points, 6 steps) on 16 vCPUs, summing to 5.6 min.", "r²SCAN+rVV10 single point, 4 runs: from 16 s (20 atoms, 9 k-points, cell with vacuum) to 22 s (20 atoms, 16 k-points, cell with vacuum) on 4 vCPUs (AMD EPYC), summing to 77 s.", "r²SCAN+rVV10 single point, 8 runs: from 12 s (10 atoms, 104 k-points) to 83 s (60 atoms, 8 k-points, cell with vacuum) on 16 vCPUs (AMD EPYC), summing to 4.1 min.", "r²SCAN+rVV10 single point with band energies, 3 runs (cell with vacuum): from 22 s (30 atoms, 16 k-points, bands at 8 k-points) to 2.5 min (60 atoms, 8 k-points, bands at 17 k-points) on 16 vCPUs (AMD EPYC), summing to 4.2 min.", "r²SCAN+rVV10 single point with band energies (10 atoms, 4×4×4 k-mesh, bands at 1 k-point): 9 s on 4 vCPUs (AMD EPYC).", "HSE06 single point with band energies (10 atoms, 4×4×4 k-mesh, bands at 3 k-points): 41 s on 16 vCPUs (AMD EPYC).", "HSE06 single point, 3 runs (cell with vacuum): from 45 s (20 atoms, 9 k-points) to 2.6 min (40 atoms, 3 k-points) on 16 vCPUs (AMD EPYC), summing to 5.4 min.", "Together these used 7.4 vCPU-hours.", "These runs were for 3 cuts of its faces together."]}}